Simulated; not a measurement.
{"formula": "TiNbZnSn", "space_group": "Pmmm", "property": "relaxed structure and formation energy", "method": {"name": "r²SCAN", "program": "dft", "known_error": "On alloys and other crystals with few anions or none in our tests, it missed measured formation enthalpies by 0.05 eV per atom and volumes by 1.5% on average. Its competing phases and elements may have used any of our builds. Put on one zero, their energies agreed within 0.13 meV per atom in nine of ten, but about one magnetic run in fifty ended in another state."}, "notes": ["A learned potential took the relaxation's first steps, and DFT finished it. No distortion of lower symmetry was looked for, except any that an order of spins or orbitals brings, so the crystal may be unstable against one.", "The values with spin–orbit coupling rest on a further run, with no atom moved. All the others leave it out.", "The hull is built from a list of measured and predicted phases of these elements, in the same method. Most of those were relaxed by a learned potential and then loosely by DFT, which in a few left the potential's cell as it was.", "In our tests the cohesive energies of 22 transition metals missed by 0.4 eV per atom on average, and a compound carries its elements' errors in proportion.", "The states at the Fermi level are averaged over about 0.1 eV.", "Our list of phases has no other structure of this formula, so none was compared.", "r²SCAN puts grey tin, the reference for Sn, about 0.1 eV per atom too far below white tin, the metal (against the real difference in Mehl et al., arXiv:2010.07168). So a metal's formation energy can be about 0.1 eV too high for each Sn atom, as our fit to measured intermetallics also finds, with a wide scatter. That changes its energy above the hull only where elemental Sn is a competing phase."], "structure": {"cell": {"a": 3.96, "b": 4.058, "c": 4.308}, "sites": [["Ti", "1a", 0, 0, 0], ["Nb", "1f", 0.5, 0.5, 0], ["Zn", "1g", 0, 0.5, 0.5], ["Sn", "1d", 0.5, 0, 0.5]], "relaxed_in": "r²SCAN", "before_relaxation": {"source": "a calculated one from the Alexandria database", "space_group": "Pmmm", "cell": {"a": 3.987, "b": 4.092, "c": 4.318}, "sites": [["Ti", "1a", 0, 0, 0], ["Nb", "1f", 0.5, 0.5, 0], ["Zn", "1g", 0, 0.5, 0.5], ["Sn", "1d", 0.5, 0, 0.5]]}}, "values": {"formation_energy_eV_per_atom": -0.234, "energy_above_hull_meV_per_atom": 77, "cohesive_energy_eV_per_atom": 4.2, "band_gap_eV": 0.0, "states_at_fermi_level_per_eV_per_atom": 0.48, "unenhanced_sommerfeld_coefficient_mJ_per_K2_per_mol_of_atoms": 1.13, "density_g_per_cm3": 7.79, "volume_Å3_per_atom": 17.31, "magnetic_order": "none", "formation_energy_with_spin_orbit_eV_per_atom": -0.235, "band_gap_with_spin_orbit_eV": 0.0, "states_at_fermi_level_with_spin_orbit_per_eV_per_atom": 0.48, "dimensions_of_bonding": 3, "is_polar": false, "nearest_neighbours_Å": {"Ti–Nb": 2.84, "Zn–Sn": 2.84}, "neighbours": {"Ti": "4 Nb at 2.84 Å, 4 Sn at 2.93 Å and 4 Zn at 2.96 Å [cuboctahedron]", "Nb": "4 Ti at 2.84 Å, 4 Zn at 2.93 Å and 4 Sn at 2.96 Å [cuboctahedron]", "Zn": "4 Sn at 2.84 Å, 4 Nb at 2.93 Å and 4 Ti at 2.96 Å [cuboctahedron]", "Sn": "4 Zn at 2.84 Å, 4 Ti at 2.93 Å and 4 Nb at 2.96 Å [cuboctahedron]"}, "shortest_distances_of_other_pairs_Å": {"Ti–Ti": 3.96, "Nb–Nb": 3.96, "Zn–Zn": 3.96, "Sn–Sn": 3.96}, "lowest_mixture_of_other_formulas": [{"formula": "Ti5ZnSn3", "space_group": "P6_3/mcm", "share_of_atoms": 0.45, "formation_energy_eV_per_atom": -0.424, "structure_is_by_analogy": true}, {"formula": "Nb5ZnSn3", "space_group": "P6_3/mcm", "share_of_atoms": 0.3, "formation_energy_eV_per_atom": -0.21, "structure_is_by_analogy": true}, {"formula": "NbZn2", "space_group": "P6_3/mmc", "share_of_atoms": 0.25, "formation_energy_eV_per_atom": -0.232, "structure_is_from": "the Materials Project"}], "energy_above_that_mixture_meV_per_atom": 77}, "notes_on_the_results": {"notes": ["The formation energy is relative to ω-Ti (lower in r²SCAN than its usual form), bcc Nb, hcp Zn and grey Sn.", "No lower state came from starting with parallel or opposed spins."]}, "run_times": {"relaxation_and_ground_state": ["The learned potential PET-MAD, first guess at the structure, which DFT may not use (4 atoms): 9 s on 4 vCPUs (AMD EPYC).", "r²SCAN single point, 9 runs: from 6 s (4 atoms, 128 k-points, spin-polarised) to 26 s (8 atoms, 216 k-points, spin-polarised, light settings) on 4 vCPUs, summing to 2.3 min.", "r²SCAN relaxation (4 atoms, 560 k-points, 7 steps): 25 s on 4 vCPUs (Intel Xeon).", "r²SCAN relaxation (4 atoms, 2,904 k-points, 5 steps): 15 s on 16 vCPUs (AMD EPYC).", "r²SCAN single point with band energies (4 atoms, 640 k-points, bands at 498 k-points): 12 s on 4 vCPUs (AMD EPYC).", "r²SCAN single point with density of states (4 atoms, 2,000 k-points): 24 s on 4 vCPUs (Intel Xeon).", "r²SCAN+SOC single point with density of states (4 atoms, 2,000 k-points): 25 s on 16 vCPUs (AMD EPYC).", "Together these used 25 vCPU-minutes."]}}